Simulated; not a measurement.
{"formula": "C24H38N2O4", "space_group": "P-1", "property": "refractive index and optical absorption", "method": {"name": "r²SCAN+rVV10 by independent particles, moved to HSE06's gap, without excitons, local fields, phonons or spin–orbit coupling", "program": "dft", "known_error": "In our tests on three crystals of molecules or rare-gas atoms the refractive index was 6 to 9% too high, partly because their relaxed cells are denser than the measured ones."}, "notes": ["Local fields, which are strong in a molecule or a molecular ion, would lower the index most along its bonds, and can halve the birefringence, though they hardly changed a carbonate's.", "The onsets rest on HSE06's gap, which is too narrow in such crystals, and leave out excitons, which lower a real edge and so take back much of that error, or reverse it. In our two tests, that gap lay 0.3 and 0.4 eV above the measured edge of absorption.", "The remaining notes are on the crystal's structure and ground state.", "In a crystal of molecules, the gap in r²SCAN+rVV10 was typically 35 to 45% narrower than by G₀W₀ in our tests."], "values": {"refractive_index_at_long_wavelengths": 1.69, "electronic_permittivity": 2.87, "refractive_index_at_589_nm": 1.74, "refractive_index_at_589_nm_by_polarisation": {"at 43° from b": 1.54, "at 55° from c": 1.76, "at 32° from a": 1.9}, "birefringence_at_long_wavelengths": 0.295, "birefringence_at_589_nm": 0.361, "abbe_number": 19, "onset_of_direct_absorption_at_1_per_μm_eV": 3.87, "onset_above_band_gap_eV": 0.0, "onset_of_direct_absorption_at_10_per_μm_eV": 3.89, "direct_absorption_at_589_nm_per_μm": 0, "efficiency_of_an_ideal_solar_cell_0.5_μm_thick_by_direct_absorption_percent": 0.1}, "structure": {"cell": {"a": 7.524, "b": 8.455, "c": 9.784, "alpha": 68.99, "beta": 85.61, "gamma": 74.7}, "sites": [["C", "2i", 0.0239, 0.0616, 0.4341], ["C", "2i", 0.0892, 0.879, 0.6919], ["C", "2i", 0.1836, 0.1197, 0.4344], ["C", "2i", 0.1733, 0.4463, 0.6883], ["C", "2i", 0.1654, 0.2969, 0.9612], ["C", "2i", 0.2417, 0.9405, 0.6904], ["C", "2i", 0.2306, 0.7836, 0.252], ["C", "2i", 0.2877, 0.0633, 0.5598], ["C", "2i", 0.2679, 0.3989, 0.8345], ["C", "2i", 0.3605, 0.8781, 0.8259], ["C", "2i", 0.3999, 0.4683, 0.3006], ["C", "2i", 0.4161, 0.6493, 0.2837], ["H", "2i", 0.0545, 0.7854, 0.7925], ["H", "2i", 0.0294, 0.5149, 0.6928], ["H", "2i", 0.0246, 0.3745, 0.9631], ["H", "2i", 0.1397, 0.75, 0.3445], ["H", "2i", 0.1764, 0.3287, 0.6646], ["H", "2i", 0.158, 0.1749, 0.9493], ["H", "2i", 0.1656, 0.7865, 0.1547], ["H", "2i", 0.2235, 0.2081, 0.3328], ["H", "2i", 0.235, 0.5335, 0.5979], ["H", "2i", 0.2354, 0.2623, 0.0655], ["H", "2i", 0.2473, 0.9137, 0.234], ["H", "2i", 0.2801, 0.5168, 0.8514], ["H", "2i", 0.3003, 0.4308, 0.3853], ["H", "2i", 0.3512, 0.4694, 0.1977], ["H", "2i", 0.4096, 0.108, 0.5613], ["H", "2i", 0.455, 0.1633, 0.8456], ["H", "2i", 0.478, 0.6464, 0.3825], ["H", "2i", 0.4722, 0.7276, 0.0625], ["H", "2i", 0.4698, 0.6316, 0.6683], ["O", "2i", 0.3431, 0.7408, 0.9282], ["O", "2i", 0.4713, 0.9658, 0.8281], ["N", "2i", 0.4606, 0.2874, 0.84]], "relaxed_in": "r²SCAN+rVV10", "starting_structure": "a measured one from the Crystallography Open Database"}, "ground_state": {"method": "r²SCAN+rVV10", "program": "dft", "energy_above_hull_meV_per_atom": 86, "magnetic_order": "none"}, "notes_on_the_results": {"notes": ["Every transition is moved up by 0.68 eV, which makes the least direct gap 3.87 eV, as in HSE06. That is also its band gap.", "The transition across r²SCAN+rVV10's least direct gap, at Γ, is weak: its Kane energy 2|p|²/m is 0.57 eV, as a mean over polarisations. The first transition at that point whose mean Kane energy is 1 eV or more lies 0.64 eV higher. But absorption is strong just above that gap, so the transition across the least direct gap doesn't describe the edge.", "Some polarisation reaches 1 per μm at 3.87 eV, and at 4.85 eV all of them do, a spread of 0.98 eV. The first polarisation lies at 33° from a and the last at 44° from b, 85° apart. In between, the strongest absorption falls back to 0.64 per μm, at 4.36 eV.", "Up to 11 eV, the mean ε₂, smoothed by 0.1 eV, has 6 peaks, of which the lowest in energy and the most prominent are 1.6 at 4.0 eV, 5.3 at 4.7 eV, 1.4 at 7.3 eV and 1.0 at 8.0 eV.", "The remaining notes are on the crystal's structure and ground state.", "Its volume ends 8% smaller than in the measured structure from which it began. The calculation leaves out thermal and zero-point expansion."]}, "run_times": {"this_property": ["HSE06 single point with band energies (68 atoms, 12 k-points, bands at 7 k-points): 59 s on 16 vCPUs (Intel Xeon).", "r²SCAN+rVV10 single point with independent-particle optics (68 atoms, 36 k-points, 232 bands, k·p interpolation between the k-points): 51 s on 16 vCPUs (Intel Xeon).", "r²SCAN+rVV10 single point with independent-particle optics (68 atoms, 36 k-points, 1 k-point for the optics, 91 empty bands): 32 s on 16 vCPUs (Intel Xeon).", "Together these used 38 vCPU-minutes."]}}